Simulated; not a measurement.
{"formula": "Ca3Pd7In2", "space_group": "R-3m", "property": "electric field gradients and quadrupole couplings", "method": {"name": "r²SCAN", "program": "our DFT code", "known_error": "In our tests on 74 crystals, 83 quadrupole couplings of various elements lay typically 10% from the measured ones, and within 25% four times in five, though small ones can be far off."}, "notes": ["The gradients are for atoms at rest. Vzz is the tensor's principal value of largest size. A coupling is the size of eQVzz/h, for the isotope's tabulated quadrupole moment Q (Stone, IAEA, INDC(NDS)-0833, 2021). A site's number counts its element's sites in the structure's order.", "Spin–orbit coupling is left out, which can move the gradients at and beside In. In our tests it moved some heavy elements' by next to nothing, and Bi's in Bi₂Se₃ by over half."], "caution": "Some of these results are doubtful; see the notes after them.", "values": {"sites": {"Ca1": {"Vzz_1e21_V_per_m2": 1.02, "asymmetry": 0.0, "isotope": "43Ca", "quadrupole_coupling_size_MHz": 1.01, "highest_NQR_line_MHz": 0.216}, "Ca2": {"Vzz_1e21_V_per_m2": 0.26, "asymmetry": 0.0, "isotope": "43Ca", "quadrupole_coupling_size_MHz": 0.26, "highest_NQR_line_MHz": 0.056}, "Pd1": {"Vzz_1e21_V_per_m2": -6.36, "asymmetry": 0.0, "isotope": "105Pd", "quadrupole_coupling_size_MHz": 101, "highest_NQR_line_MHz": 30.4}, "Pd2": {"Vzz_1e21_V_per_m2": -9.79, "asymmetry": 0.15, "isotope": "105Pd", "quadrupole_coupling_size_MHz": 156, "highest_NQR_line_MHz": 46.7}, "In": {"Vzz_1e21_V_per_m2": -15.1, "asymmetry": 0.0, "Vzz_axis": "along c", "isotope": "115In", "quadrupole_coupling_size_MHz": 282, "highest_NQR_line_MHz": 46.9}}}, "structure": {"cell": {"a": 5.624, "c": 25.78}, "sites": [["Ca", "3a", 0, 0, 0], ["Ca", "6c", 0, 0, 0.14], ["Pd", "3b", 0, 0, 0.5], ["Pd", "18h", 0.1658, 0.8342, 0.2497], ["In", "6c", 0, 0, 0.3335]], "relaxed_in": "r²SCAN", "starting_structure": "a calculated one from the Alexandria database"}, "ground_state": {"method": "r²SCAN", "program": "our DFT code", "energy_above_hull_meV_per_atom": 46, "magnetic_order": "none"}, "notes_on_the_results": {"notes": ["By Löwdin's projections, In's p orbital along the axis of Vzz holds 0.84 electrons, and the two across it 0.69 each on average. These counts move charge from anions to cations, so they compare only between sites with like neighbours, and to about 0.03 electron. In our tests an imbalance of under 0.2 electron followed the gradient poorly.", "The gradient at Pd1 and Pd2 is what is left of large parts that cancel. In our repeats of gradients over 0.3 × 10²¹ V/m² that passed our other checks, our DFT code's and VASP's sizes differed by over a quarter at 3 of 36 sites of Pd and 12 of 55 of Pt.", "At Ca1, Ca2, Pd1 and Pd2, a coarser mesh of k-points may change the gradient by up to a quarter, or by 0.04 × 10²¹ V/m² where it is small."]}, "run_times": {"this_property": ["Our DFT code, r²SCAN single point with electric field gradients (12 atoms, 864 k-points): 13 s on 16 vCPUs (AMD EPYC).", "Our DFT code, r²SCAN single point with electric field gradients (12 atoms, 392 k-points): 24 s on 4 vCPUs (AMD EPYC).", "Our DFT code, r²SCAN single point (12 atoms, 392 k-points): 45 s on 4 vCPUs (AMD EPYC).", "Together these used 8.1 vCPU-minutes."]}}